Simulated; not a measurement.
{"series": "H that leaves one passivated site, to end in a nearby bond (at H134, a dangling bond on Si, backed by two O and one Si) in a stack of SiO₂ on Si(001) (model 2), by the charge", "what_changes": "the charge", "about": "These values are gathered from the members' own records, and the series may have further members that aren't given here. A pair of members is compared in the methods that have both. The methods disagree on it if two put it in opposite orders, each by more than any stated margin, and it's otherwise too close to tell if one is within that margin. Signs are counted likewise. A percentage is null where the mean size is within the margin. Agreement between methods doesn't show that they're right.", "quantities": [{"quantity": "the reverse barrier, in eV", "methods_and_checks": [{"for": ["no added charge"], "about": "Plane-wave PAW DFT, with waves that fade out about a cutoff of 510 eV and end at 561, the one k-point (¼, ¼, ¼) and 0.01 eV of Gaussian smearing. A learned potential proposed each route, and r²SCAN and HSE06 each relaxed its ends and its elastic band, unless a member's note says otherwise. The other hybrids are single points on HSE06's path, and the other functionals on r²SCAN's. Each member has its own lowest route, so the partner atoms can differ, as well as what the series changes. A route has a start and an end. Each is this route's own local minimum, with the reactants or the products side by side, and their lowest form can lie well under it. Against 10 measured activation energies of H₂'s reaction with dangling bonds and of the H's loss, with zero-point terms, HSE06 was 0.35 eV off on average (16% of their size). That missed our marks, but beat predicting no change between like cases. The others' mean misses were: HISS 0.36 eV (17%), r²SCAN 0.39 eV (18%). At the Si and Ge of a channel, its barriers counted from H₂ in the gas were on average 0.33 eV too low (21%), and its energies to free an H atom 0.48 eV too high (18%). Some of the measured barriers count from H₂ dissolved in the oxide, which could move that first error by 0.1 eV (6%) either way. Those are all in Si, SiGe, SiC or SiO₂, and no other material's, passivant's or step's energy was checked."}, {"for": ["+1"], "about": "Plane-wave PAW DFT, with waves that fade out about a cutoff of 510 eV and end at 561, the one k-point (¼, ¼, ¼) and 0.01 eV of Gaussian smearing. A learned potential proposed each route, and r²SCAN and HSE06 each relaxed its ends and its elastic band, unless a member's note says otherwise. The other hybrids are single points on HSE06's path, and the other functionals on r²SCAN's. Each member has its own lowest route, so the partner atoms can differ, as well as what the series changes. A route has a start and an end. Each is this route's own local minimum, with the reactants or the products side by side, and their lowest form can lie well under it. Against 10 measured activation energies of H₂'s reaction with dangling bonds and of the H's loss, with zero-point terms, HSE06 was 0.35 eV off on average (16% of their size). That missed our marks, but beat predicting no change between like cases. The others' mean misses were: HISS 0.36 eV (17%), r²SCAN 0.39 eV (18%). At the Si and Ge of a channel, its barriers counted from H₂ in the gas were on average 0.33 eV too low (21%), and its energies to free an H atom 0.48 eV too high (18%). Some of the measured barriers count from H₂ dissolved in the oxide, which could move that first error by 0.1 eV (6%) either way. Those are all in Si, SiGe, SiC or SiO₂, and no other material's, passivant's or step's energy was checked. For SiO₂ on Si(001) (model 2), the HSE06 barrier for holes from Si into amorphous SiO₂, as a mean over its interfaces, is 0.73 eV (16%) under the median of 4 laboratories' measurements. For SiO₂ on Si(001) (model 2), the HSE06 barrier for electrons from the valence edge of Si into amorphous SiO₂, as a mean over its interfaces, is 0.51 eV (12%) under the median of 2 laboratories' measurements. "}], "members": [{"member": "no added charge", "note": "It breaks Si126–Si133, Si126–Si146 and Si133–H258. It forms Si126–H258 and Si146–H258. In HSE06 the path from the end has to climb at least 1.01 eV out of a well past the top, which is more than its barrier. So no rate is given that way. In HSE06 the path passes a well of at least 1.01 eV, so it is more than one step, and only one of its tops was climbed. In r²SCAN the path from the end has to climb at least 0.89 eV out of a well past the top, which is more than its barrier. So no rate is given that way. In r²SCAN the path passes a well of at least 0.89 eV, so it is more than one step, and only one of its tops was climbed. The two paths differ in whether Si126–Si133 changes, so some of the functionals' spread may come from that.", "HSE06": 0.4, "HISS": 0.46, "r²SCAN": 0.41, "RPBE": 0.37}, {"member": "+1", "note": "It breaks Si126–Si146 and Si133–H258. It forms Si126–H258 and Si146–H258.", "HSE06": 0.58, "HISS": 0.7, "r²SCAN": 0.54}], "agreement": {"margin": 0.05, "all methods": {"on_each_member's_sign": {"agree": 2, "disagree": 0}, "on_each_pair's_order": {"agree": 1, "disagree": 0}}, "HISS against HSE06": {"on_each_member's_sign": {"agree": 2, "disagree": 0}, "on_each_pair's_order": {"agree": 1, "disagree": 0}, "mean_difference": 0.09, "mean_absolute_difference_as_percent_of_the_mean_size": 18.4, "mean_absolute_difference_in_changes_between_members_as_percent_of_their_mean_size": 33.3}, "r²SCAN against HSE06": {"on_each_member's_sign": {"agree": 2, "disagree": 0}, "on_each_pair's_order": {"agree": 1, "disagree": 0}, "mean_difference": -0.015, "mean_absolute_difference_as_percent_of_the_mean_size": 5.1, "mean_absolute_difference_in_changes_between_members_as_percent_of_their_mean_size": 27.8}}}, {"quantity": "the top's height over the separated reactants, with the site neutral, any molecule in the gas and any carrier at the band edge of Si, in eV", "methods_and_checks": [{"for": ["no added charge"], "about": "Plane-wave PAW DFT, with waves that fade out about a cutoff of 510 eV and end at 561, the one k-point (¼, ¼, ¼) and 0.01 eV of Gaussian smearing. A learned potential proposed each route, and r²SCAN and HSE06 each relaxed its ends and its elastic band, unless a member's note says otherwise. The other hybrids are single points on HSE06's path, and the other functionals on r²SCAN's. Each member has its own lowest route, so the partner atoms can differ, as well as what the series changes. A route has a start and an end. Each is this route's own local minimum, with the reactants or the products side by side, and their lowest form can lie well under it. Against 10 measured activation energies of H₂'s reaction with dangling bonds and of the H's loss, with zero-point terms, HSE06 was 0.35 eV off on average (16% of their size). That missed our marks, but beat predicting no change between like cases. The others' mean misses were: HISS 0.36 eV (17%), r²SCAN 0.39 eV (18%). At the Si and Ge of a channel, its barriers counted from H₂ in the gas were on average 0.33 eV too low (21%), and its energies to free an H atom 0.48 eV too high (18%). Some of the measured barriers count from H₂ dissolved in the oxide, which could move that first error by 0.1 eV (6%) either way. Those are all in Si, SiGe, SiC or SiO₂, and no other material's, passivant's or step's energy was checked."}, {"for": ["+1"], "about": "Plane-wave PAW DFT, with waves that fade out about a cutoff of 510 eV and end at 561, the one k-point (¼, ¼, ¼) and 0.01 eV of Gaussian smearing. A learned potential proposed each route, and r²SCAN and HSE06 each relaxed its ends and its elastic band, unless a member's note says otherwise. The other hybrids are single points on HSE06's path, and the other functionals on r²SCAN's. Each member has its own lowest route, so the partner atoms can differ, as well as what the series changes. A route has a start and an end. Each is this route's own local minimum, with the reactants or the products side by side, and their lowest form can lie well under it. Against 10 measured activation energies of H₂'s reaction with dangling bonds and of the H's loss, with zero-point terms, HSE06 was 0.35 eV off on average (16% of their size). That missed our marks, but beat predicting no change between like cases. The others' mean misses were: HISS 0.36 eV (17%), r²SCAN 0.39 eV (18%). At the Si and Ge of a channel, its barriers counted from H₂ in the gas were on average 0.33 eV too low (21%), and its energies to free an H atom 0.48 eV too high (18%). Some of the measured barriers count from H₂ dissolved in the oxide, which could move that first error by 0.1 eV (6%) either way. Those are all in Si, SiGe, SiC or SiO₂, and no other material's, passivant's or step's energy was checked. For SiO₂ on Si(001) (model 2), the HSE06 barrier for holes from Si into amorphous SiO₂, as a mean over its interfaces, is 0.73 eV (16%) under the median of 4 laboratories' measurements. For SiO₂ on Si(001) (model 2), the HSE06 barrier for electrons from the valence edge of Si into amorphous SiO₂, as a mean over its interfaces, is 0.51 eV (12%) under the median of 2 laboratories' measurements. "}], "members": [{"member": "no added charge", "note": "It breaks Si126–Si133, Si126–Si146 and Si133–H258. It forms Si126–H258 and Si146–H258. In HSE06 the path from the end has to climb at least 1.01 eV out of a well past the top, which is more than its barrier. So no rate is given that way. In HSE06 the path passes a well of at least 1.01 eV, so it is more than one step, and only one of its tops was climbed. In r²SCAN the path from the end has to climb at least 0.89 eV out of a well past the top, which is more than its barrier. So no rate is given that way. In r²SCAN the path passes a well of at least 0.89 eV, so it is more than one step, and only one of its tops was climbed. The two paths differ in whether Si126–Si133 changes, so some of the functionals' spread may come from that.", "HSE06": 3.05, "HISS": 3.3, "r²SCAN": 3.03, "RPBE": 2.89}, {"member": "+1", "note": "It breaks Si126–Si146 and Si133–H258. It forms Si126–H258 and Si146–H258.", "HSE06": 2.76, "HISS": 2.78, "r²SCAN": 2.89}], "agreement": {"margin": 0.05, "all methods": {"on_each_member's_sign": {"agree": 2, "disagree": 0}, "on_each_pair's_order": {"agree": 1, "disagree": 0}}, "HISS against HSE06": {"on_each_member's_sign": {"agree": 2, "disagree": 0}, "on_each_pair's_order": {"agree": 1, "disagree": 0}, "mean_difference": 0.135, "mean_absolute_difference_as_percent_of_the_mean_size": 4.6, "mean_absolute_difference_in_changes_between_members_as_percent_of_their_mean_size": 79.3}, "r²SCAN against HSE06": {"on_each_member's_sign": {"agree": 2, "disagree": 0}, "on_each_pair's_order": {"agree": 1, "disagree": 0}, "mean_difference": 0.055, "mean_absolute_difference_as_percent_of_the_mean_size": 2.6, "mean_absolute_difference_in_changes_between_members_as_percent_of_their_mean_size": 51.7}}}]}